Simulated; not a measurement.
{"formula": "Ca2MnHfO6", "space_group": "P2_1/c", "property": "altermagnetism and spin splitting", "method": {"name": "r²SCAN+U (U = 1.7 eV on Mn)", "program": "dft", "known_error": "Its classing of a given order agreed with a second analysis for all 137 antiferromagnets in our tests, and r²SCAN overstated the largest splitting by 40% in the one metal that we set against photoemission (Yang et al., arXiv:2405.12575)."}, "notes": ["These values belong to the calculated collinear order, which may well not be the real one, and another order would have others.", "A mean splitting is over a k-mesh with points where symmetry allows no splitting, which in our tests made it typically 5% too low, and can hide most of a small one.", "The remaining notes are on the crystal's structure and ground state.", "In our tests on oxides, the gap in r²SCAN with a U missed measured ones by 0.5 eV on average, and was about as often too wide as too narrow.", "r²SCAN+U can choose the wrong magnetic order, or give one to a crystal that really has none."], "caution": "Some of these results are doubtful; see the notes after them.", "values": {"is_altermagnet": true, "largest_spin_moment_within_a_sphere_μB": 2.6, "wave_type": "d", "mean_splitting_in_the_top_1_eV_of_filled_states_eV": 0.023, "mean_splitting_in_the_bottom_1_eV_of_empty_states_eV": 0.013, "largest_splitting_in_those_filled_states_eV": 0.144, "is_clearly_below_other_sorts_of_order": false, "best_other_order_less_best_altermagnet_meV_per_magnetic_atom": 0.0}, "structure": {"cell": {"a": 5.414, "b": 5.51, "c": 9.392, "beta": 124.86}, "sites": [["Ca", "4e", 0.2388, 0.0438, 0.7489], ["Mn", "2a", 0, 0, 0], ["Hf", "2d", 0.5, 0, 0.5], ["O", "4e", 0.1525, 0.2178, 0.4564], ["O", "4e", 0.2385, 0.6993, 0.4566], ["O", "4e", 0.3222, 0.0228, 0.2394]], "relaxed_in": "r²SCAN+U (U = 1.7 eV on Mn)", "starting_structure": "a calculated one from the Alexandria database"}, "ground_state": {"method": "r²SCAN+U", "program": "dft", "energy_above_hull_meV_per_atom": 5, "magnetic_order": "antiferromagnetic"}, "notes_on_the_results": {"notes": ["In the calculated order, spins are parallel out to 5.41 Å, and opposed in all of the Mn–Mn pairs at 5.44 Å and in all at 5.47 Å. The real crystal's pattern can be another.", "It is an altermagnet, of d-wave type. No translation or inversion takes one spin's atoms to the other's, but a twofold screw rotation does. So the two spins' bands are split, with a sign that changes across two surfaces through Γ. Of the orders that were searched, the best that isn't an altermagnet lies within 0.5 meV per Mn of it, which is too close to rank. That compares the best order of each sort on the structure and k-points of the search's rougher runs, and so leaves out what each gains by relaxing. The two oppose about the same shares of the near pairs of spins, so a list of orders by those shares may show them as one. An order that alternates from cell to cell is no altermagnet. For each of the 7 distinct ways to double the cell, the one that is most like this order was also run, with no atom moved from this order's own relaxed structure. The lowest of those, which alternates across the (110) planes, lies within 0.5 meV per Mn of it, which is too close to rank. The energy that is given for the best other order counts the lowest of the doubled cells too.", "The splittings leave out spin–orbit coupling, and are between each band and the same band of the other spin at its k-point. The largest splitting found in the top 1 eV of the filled states is 0.14 eV, between −1.11 and −0.96 eV from the valence top, at a point near k = (0.1, 0.08, −0.23). Bands are paired in order of energy, which understates a splitting where they cross. Here k is in the reciprocal axes of the conventional cell.", "The remaining notes are on the crystal's structure and ground state.", "In rougher runs, whose k-points may differ, another magnetic order has nearly the lowest one's energy, and a gap in r²SCAN+U that is about 0.3 eV wider."]}, "run_times": {"this_property": ["r²SCAN+U single point, 8 runs (spin-polarised): from 23 s (20 atoms, 96 k-points) to 93 s (40 atoms, 48 k-points) on 16 vCPUs (AMD EPYC), summing to 6.7 min."]}}